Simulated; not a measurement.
{"formula": "Sc3Pd", "space_group": "Cmcm", "property": "magnetic ground state among collinear orders", "method": {"name": "r²SCAN", "program": "dft", "known_error": "On metals with no moment on V to Ni or in an f shell in our tests, it told rightly whether a magnet has a net moment or is an antiferromagnet in 4 of 7, gave moments to 7 of 18 that have no magnetic order, and made weak magnets' moments several times too large. Its competing phases and elements may have used any of our builds. Put on one zero, their energies agreed within 0.13 meV per atom in nine of ten, but about one magnetic run in fifty ended in another state."}, "notes": ["The moments are spins alone, and a site's is that within a sphere whose radius is about 0.4 of its atom's shortest bond.", "A label such as Sc1 counts that element's sites, in the structure's order.", "The polarisation is averaged over about 0.1 eV.", "r²SCAN can give a metal moments that are too large, or that the real one lacks, and can choose the wrong order."], "caution": "Some of these results are doubtful; see the notes after them.", "structure": {"cell": {"a": 3.409, "b": 11.577, "c": 8.879}, "sites": [["Sc", "4c", 0, 0.062, 0.25], ["Sc", "8f", 0, 0.3651, 0.0604], ["Pd", "4c", 0, 0.7548, 0.25]], "relaxed_in": "r²SCAN", "starting_structure": "a calculated one from the Alexandria database"}, "values": {"magnetic_order": "ferromagnetic", "kind_of_order_is_decided_in_this_method": false, "net_moment_μB_per_formula_unit": 1.54, "magnetisation_T": 0.21, "site_moments_μB": {"Sc1": 0.3, "Sc2": 0.2, "Pd": 0.06}, "spin_polarisation_at_fermi_level_percent": 32, "list_of_orders": [{"order": "parallel spins", "energy_meV_per_magnetic_atom": 0}, {"order": "spins opposed in all of the Sc2–Sc2 pairs at 3.34 Å, none of the Sc1–Sc1 pairs at 4.67 Å and all at 6.03 Å", "energy_meV_per_magnetic_atom": 3.6}, {"order": "spins opposed in none of the Sc2–Sc2 pairs at 3.34 Å, half of the Sc1–Sc1 pairs at 4.67 Å and none at 6.03 Å (0.2 μB on only 2/3 of the Sc)", "energy_meV_per_magnetic_atom": 4.8}]}, "ground_state": {"method": "r²SCAN", "program": "dft", "energy_above_hull_meV_per_atom": 41}, "notes_on_the_results": {"notes": ["By their coarse meshes of k-points, the list's energies can be several meV off.", "Another structure of this formula, one built by analogy with a form of Y₃Pd, in space group Pnma, lies 6 meV per atom below the crystal.", "The magnetic order is undecided, since the lowest states are too close to rank with confidence. One of them has opposed spins and no net moment, and the values are for another.", "This is the lowest state found from 15 collinear starts. The list's distances and energies, per Sc, are from rougher runs with fewer k-points, on the structure relaxed from parallel spins. With the two compared states relaxed and with the full k-points, the best other state lies 3.7 meV per Sc higher. The list leaves out further states, from +9.3 up."]}}